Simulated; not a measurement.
{"title": "H₂ breaking the Si–N back bond of (*N)₂SiF₂, on β-Si₃N₄(0001) with 6.0 NH₂ and 6.0 NH per nm² (after 1 HF)", "sort": "cleavage of a back bond", "process": "chemical etching, by neutral molecules or atoms in a vacuum, with no ions, light or solvent", "equation": "(*N)₂SiF₂ + H₂(g) → (*N)SiHF₂ + *NH", "notation": "A star marks an atom that is bound to the rest of the solid, a dot a dangling bond, and (g) one molecule or atom in the gas.", "surface": "β-Si₃N₄(0001) with 6.0 NH₂ and 6.0 NH per nm². On the reacting Si atom, F took the place of NH₂. The surface had already been through (*N)₂(*NH)SiF + HF(g) → (*N)₂SiF₂···*NH₂. Each earlier step gave the lowest such product that a search found, whatever its barrier. The reacting atom also has a dative bond to *NH₂, which the step's equation leaves out.", "molecules": ["H₂, hydrogen"], "series": [{"series": "A molecule breaks one of a surface atom's bonds (the proton's relay: none; the surface: β-Si₃N₄(0001) with 6.0 NH₂ and 6.0 NH per nm²; the site: 1; the bond: to *N (a back bond); the atom's end groups: F₂; the atom's bonds to the solid: 2; the earlier steps: 1 × HF)", "what_changes": "the etchant", "here": "H₂"}, {"series": "A molecule breaks one of a surface atom's bonds (the etchant: H₂; the proton's relay: none; the atom's end groups: F₂; the atom's bonds to the solid: 2; the earlier steps: 1 × HF; the kind of bond: one to the solid)", "what_changes": "the surface and its site", "here": "β-Si₃N₄(0001) with 6.0 NH₂ and 6.0 NH per nm²; site 1; (*N)₂SiF₂; bond to *N (a back bond)"}, {"series": "A molecule breaks one of a surface atom's bonds (the etchant: H₂; the proton's relay: none; the surface: β-Si₃N₄(0001) with 6.0 NH₂ and 6.0 NH per nm²; the site: 1; the atom's end groups at first: F; the kind of bond: one to the solid; the earlier steps' gas: HF)", "what_changes": "the number of earlier steps on that atom", "here": "1, (*N)₂SiF₂, bond to *N (a back bond)"}], "method": {"slab": "The slab was cut from the bulk crystal, with five atomic planes. Its lowest layers are held at the bulk's places, and their cut bonds are capped with H. Its top was annealed with the learned potential PET-MAD-S 1.6, and r²SCAN+rVV10 then chose among several forms. For this record DFT relaxed all but the 60 held atoms of the slab's 159 (Si₄₅N₆₈H₄₄F₂), in a periodic cell of 13.16 by 13.16 Å at 120° (1.50 nm²) that is 22.5 Å high.", "dft": "Plane-wave PAW DFT, with a cutoff of 570 eV (around which the plane waves fade out), the Γ point alone, Gaussian smearing of 0.01 eV and a dipole correction. Each gas is one molecule in a box, at the same cutoff. Structures were converged on r²SCAN+rVV10's own forces, to 0.03 eV/Å unless a doubt says otherwise, by our optimiser, in which a learned potential only chooses the next point. Each energy is then a single point with a search for lower electronic states, magnetic ones included. The values in HSE06-D3(BJ), rev-vdW-DF2, RPBE and ωB97M-V are such single points on r²SCAN+rVV10's structures, and not those methods' own minima or saddles. RPBE has no dispersion term, so can put a state that dispersion binds, as it does a large adsorbed molecule, far too high.", "search": "Paths were searched with the potential PET-MAD (PET-MAD-S 1.6, learned from r²SCAN without spin), with D3(BJ) added. From 2 choices of reacting atoms it relaxed 154 poses with the bonds half made, tried to climb from 6 of them to saddles, and drove the bonds from 16 other starts, and found 20 paths, repeats included. 3 of the lowest paths were then tried in DFT. The record gives one that runs downhill from the gas if there is one, and otherwise the lowest, preferring those without side reactions. Each saddle has a negative curvature in DFT, and was followed down on both sides. A lower path, or another reaction altogether, may exist. Any barrier between the gas and the path's start wasn't searched for in DFT. Beside those counts, a second search from 23 new starts, with another learned potential, offered DFT one further path. The path that is given came from it. The lowest product was also sought by a second search, from new starts.", "clusters": "A value “on a cluster” is the slab's in ωB97M-V, plus the named method's less ωB97M-V's on H14F2N4Si4, which is cut from each structure around the reacting atoms, with H on its 10 cut bonds. A gas is its own cluster. Those runs are the DFT code's, all-electron and scalar-relativistic, with the functionals in x2c-TZVPPall with added diffuse functions, and with no counterpoise correction. CCSD(T) is on restricted Hartree–Fock orbitals, with a frozen core and frozen natural orbitals, in x2c-TZVPPall, and MP2 adds the step to x2c-QZVPPall with diffuse functions, without extrapolating. Whatever the cluster leaves out, such as most of a molecule's binding by dispersion, stays the hybrid's. As a test of the cut, the change from r²SCAN+rVV10 to ωB97M-V in the barrier differs by 0.01 eV between cluster and slab, or 1% of that value. The lowest product has a cluster of its own, around its reacting atoms and any other changed bonds, which is cut from the surface before the step too. No test of that cut is given.", "zero_point_terms": "They are harmonic, from the vibrations of 12 atoms at and around the reacting bonds, with all the others held.", "warnings": "The optimiser's points go through the program's interface for dynamics, which can warn of a trajectory's energy whenever the search jumps to an unrelated structure. A real change of electronic state at a given structure shows against its single point, and is then listed as a doubt."}, "known_errors": ["Where 17 saddles from the same search were set against experiments, mostly for small molecules on silicon and metals, r²SCAN+rVV10's energy from the gas was off by 0.38 eV on average (70% of their mean size), and too low in 16. Against seven measured activation energies of eliminations from silanes, halodisilanes and germanes in the gas, r²SCAN+rVV10 with zero-point terms was off by 0.18 eV on average (8%), and missed our mark on the changes between like reactions (0.28 eV off, or about 100% of their mean size). On those molecules ωB97M-V (7%) and CCSD(T) (5%) met our marks. The highest step of one atom's removal didn't predict the measured activation energies of eight whole etches of Si and SiO₂, and missed our mark. Three of those, all by halogens or their atoms, had a stage for which no path to a stable product was found, and the other five were off by 0.8 eV on average (about 80%).", "In a random 44 steps with a whole barrier, a harder search from another seed moved that by a mean 0.04 eV (3%), and lowered no highest saddle by over 0.05 eV, but in two it found only a barrier 0.3 or 0.5 eV (5 or 48%) higher. Of eight with a partial or stray path, it lowered one by 1.05 eV (75% of those barriers' mean). Of 11 with no barrier, it gave a saddle in one. ", "Energies are electronic ones, extrapolated to no smearing, with no zero-point, thermal or entropy terms and no spin–orbit coupling. They hold for this slab and coverage, and the slab's size wasn't varied for this case.", "A surface that earlier steps prepared may not be in its lowest form. "], "doubts": ["The crystal's own narrow channels run straight through the slab, to its held back.", "Some of these results are doubtful; see the notes after them."], "reacting_bonds": {"mechanism_searched": "The reacting Si atom gains H, and the N atom from which it parts gains H.", "site_and_mechanism": "directly", "bonds_to_form": ["Si85–H160", "N79–H161"], "bonds_to_break": ["H160–H161", "Si85–N79"]}, "outcome": "One saddle was found on the path.", "values": [{"quantity": "barrier", "definition": "The energy of the saddle less that of the path's start.", "eV": {"r²SCAN+rVV10": 1.7, "CCSD(T) on a cluster": 1.91, "HSE06-D3(BJ)": 1.7, "rev-vdW-DF2": 1.7, "RPBE": 1.88, "ωB97M-V": 1.88}, "agreement": "The slab's 4 methods with dispersion span 0.18 eV, or 11% of r²SCAN+rVV10's value.", "zero_point_term_to_add_eV": {"r²SCAN+rVV10": 0.08}}, {"quantity": "saddle's energy from the gas", "definition": "The energy of the saddle less that of the reactants apart. It's negative where the saddle lies below the gas's level.", "eV": {"r²SCAN+rVV10": 1.61, "CCSD(T) on a cluster": 1.81, "HSE06-D3(BJ)": 1.6, "rev-vdW-DF2": 1.61, "RPBE": 1.88, "ωB97M-V": 1.78}, "agreement": "The slab's 4 methods with dispersion agree on the sign, and span 0.18 eV, or 11% of r²SCAN+rVV10's value. RPBE, without dispersion, has the same sign as r²SCAN+rVV10.", "zero_point_term_to_add_eV": {"r²SCAN+rVV10": 0.15}}, {"quantity": "reverse barrier", "definition": "The energy of the saddle less that of the path's end.", "eV": {"r²SCAN+rVV10": 1.62, "CCSD(T) on a cluster": 1.92, "HSE06-D3(BJ)": 1.58, "rev-vdW-DF2": 1.58, "RPBE": 1.94, "ωB97M-V": 1.89}, "agreement": "The slab's 4 methods with dispersion span 0.31 eV, or 19% of r²SCAN+rVV10's value.", "zero_point_term_to_add_eV": {"r²SCAN+rVV10": -0.09}}, {"quantity": "adsorption energy", "definition": "The energy of the path's start less that of the reactants apart. It's negative where the gas binds, before it reacts. Only places near the reacting sites were searched.", "eV": {"r²SCAN+rVV10": -0.09, "CCSD(T) on a cluster": -0.1, "HSE06-D3(BJ)": -0.1, "rev-vdW-DF2": -0.09, "RPBE": 0.01, "ωB97M-V": -0.1}, "agreement": "The slab's 4 methods with dispersion agree on the sign, and span 0.01 eV.", "zero_point_term_to_add_eV": {"r²SCAN+rVV10": 0.07}}, {"quantity": "reaction energy", "definition": "The energy of the path's end less that of the reactants apart. It's negative where the step releases energy. The product is the minimum in which this path ends, and may not be the lowest.", "eV": {"r²SCAN+rVV10": 0.0, "CCSD(T) on a cluster": -0.11, "HSE06-D3(BJ)": 0.02, "rev-vdW-DF2": 0.04, "RPBE": -0.06, "ωB97M-V": -0.11}, "agreement": "The slab's 4 methods with dispersion disagree on the sign, and span 0.15 eV.", "zero_point_term_to_add_eV": {"r²SCAN+rVV10": 0.24}}, {"quantity": "reaction energy to the lowest product found", "definition": "The same equation's energy, to the lowest product of a separate search over sites and conformers, which a learned potential proposed and DFT relaxed. No path to that product was calculated. This case's series take this value. Its route or site: directly. In it N79 is bonded to H161, Si43 and Si67; Si85 is bonded to H160, F158, F157 and N94; H160 is bonded to Si85; H161 is bonded to N79. The lowest product also has Si85–N99 parted, which its energy includes.", "eV": {"r²SCAN+rVV10": -0.02, "CCSD(T) on a cluster": -0.12, "HSE06-D3(BJ)": -0.01, "rev-vdW-DF2": 0.01, "RPBE": -0.1, "ωB97M-V": -0.11}, "agreement": "The slab's 4 methods with dispersion lie on both sides of zero, and span 0.12 eV."}], "rate_constants": {"about": "log₁₀ of rates in s⁻¹ over one saddle at one site, by harmonic transition-state theory. Each takes its method's energies, and r²SCAN+rVV10's quantum vibrations of the atoms that the zero-point terms cover, with those under 50 cm⁻¹ raised to that. The spread is that of the methods with dispersion. It isn't the whole error, since tunnelling, other paths, anharmonic motion and the other atoms' entropy are left out. None is given where a barrier is too low for the theory, or from a molecule that the method binds by under 3kT. They haven't been checked against measurements, and aren't rates of growth or etching.", "tables": [{"of": "From the gas over the saddle. It's for a free site and an ideal gas at 1 Torr, and holds while adsorbed molecules mostly desorb again. None is given where they would mostly fill the site.", "rates": [{"celsius": 25, "log10_per_second": {"r²SCAN+rVV10": -25.2, "CCSD(T) on a cluster": -28.5, "HSE06-D3(BJ)": -24.9, "rev-vdW-DF2": -25.2, "RPBE": -29.8, "ωB97M-V": -28.1}, "spread_in_decades": 3.6}, {"celsius": 250, "log10_per_second": {"r²SCAN+rVV10": -12.9, "CCSD(T) on a cluster": -14.8, "HSE06-D3(BJ)": -12.7, "rev-vdW-DF2": -12.9, "RPBE": -15.5, "ωB97M-V": -14.6}, "spread_in_decades": 2.1}, {"celsius": 600, "log10_per_second": {"r²SCAN+rVV10": -6.4, "CCSD(T) on a cluster": -7.5, "HSE06-D3(BJ)": -6.3, "rev-vdW-DF2": -6.4, "RPBE": -8.0, "ωB97M-V": -7.4}, "spread_in_decades": 1.2}]}, {"of": "Backwards from the path's end over the saddle.", "rates": [{"celsius": 25, "log10_per_second": {"r²SCAN+rVV10": -14.0, "CCSD(T) on a cluster": -19.1, "HSE06-D3(BJ)": -13.3, "rev-vdW-DF2": -13.3, "RPBE": -19.5, "ωB97M-V": -18.6}, "spread_in_decades": 5.8}, {"celsius": 250, "log10_per_second": {"r²SCAN+rVV10": -3.1, "CCSD(T) on a cluster": -6.0, "HSE06-D3(BJ)": -2.7, "rev-vdW-DF2": -2.7, "RPBE": -6.2, "ωB97M-V": -5.7}, "spread_in_decades": 3.3}, {"celsius": 600, "log10_per_second": {"r²SCAN+rVV10": 2.7, "CCSD(T) on a cluster": 0.9, "HSE06-D3(BJ)": 2.9, "rev-vdW-DF2": 2.9, "RPBE": 0.8, "ωB97M-V": 1.1}, "spread_in_decades": 2.0}]}]}, "states": {"about": "All of these are r²SCAN+rVV10's, unless a key names another method. An atom's number is its place in the cell, and a bonded neighbour is any atom within about 1.3 times the sum of the covalent radii, which at a saddle can be a mere contact. Energies count from the surface before the step, with any arriving gas far away. An imaginary wavenumber is from DFT's curvature along a direction that the optimiser's model gave, so its size is a lower limit. Stiff vibrations are the harmonic ones above 1300 cm⁻¹, of the atoms around the reacting bonds alone. A slab's gap and edges are those of the whole thin slab at its k-points, surface states and underside included, so they aren't the material's own. Where a molecule has no bound empty level, its LUMO is a state of its box. The dipole is the whole cell's, and is positive where its positive end is on top.", "in_order": [{"state": "the surface before the step", "is": "a minimum", "lengths_Å": {"Si85–N79": 1.83}, "stiff_vibrations_per_cm": [1309, 1626, 2920, 3137], "bonded_neighbours_Å": {"N79": "Si67 1.73, Si43 1.73, Si85 1.83", "Si85": "F157 1.67, F158 1.70, N94 1.73, N79 1.83, N99 1.89"}, "bader_charges_e": {"N79": -2.38, "Si85": 3.28}, "gap_eV": {"r²SCAN+rVV10": 3.89, "HSE06-D3(BJ)": 4.43}, "band_edges_from_the_vacuum_eV": {"r²SCAN+rVV10": {"highest_filled": -4.59, "lowest_empty": -0.7}, "HSE06-D3(BJ)": {"highest_filled": -5.19, "lowest_empty": -0.77}}, "dipole_e_Å": 0.47}, {"state": "the arriving gas", "is": "a molecule of H₂", "lengths_Å": {"H160–H161": 0.74}, "stiff_vibrations_per_cm": [4432], "bonded_neighbours_Å": {"H160": "H161 0.74", "H161": "H160 0.74"}, "bader_charges_e": {"H160": 0.0, "H161": 0.0}, "homo_lumo_gap_eV": {"r²SCAN+rVV10": 10.91, "HSE06-D3(BJ)": 11.49}}, {"state": "the path's start", "is": "a minimum", "energy_eV": -0.09, "lengths_Å": {"Si85–H160": 3.54, "N79–H161": 5.27, "H160–H161": 0.75, "Si85–N79": 1.82}, "stiff_vibrations_per_cm": [1309, 1627, 2922, 3136, 4353], "bonded_neighbours_Å": {"N79": "Si67 1.73, Si43 1.73, Si85 1.82", "Si85": "F157 1.67, F158 1.70, N94 1.73, N79 1.82, N99 1.89", "H160": "H161 0.75", "H161": "H160 0.75"}, "bader_charges_e": {"N79": -2.38, "Si85": 3.28, "H160": 0.05, "H161": -0.05, "sum over the atoms from the gas": 0.0}, "gap_eV": {"r²SCAN+rVV10": 3.95, "HSE06-D3(BJ)": 4.47}, "dipole_e_Å": 0.45}, {"state": "the saddle", "is": "a saddle", "energy_eV": 1.61, "lengths_Å": {"Si85–H160": 1.71, "N79–H161": 1.33, "H160–H161": 1.01, "Si85–N79": 2.14}, "angles_deg": {"H161–H160–Si85": 79, "N79–Si85–H160": 71, "H160–H161–N79": 150, "Si85–N79–H161": 57}, "imaginary_wavenumber_per_cm": 1153, "stiff_vibrations_per_cm": [1314, 1439, 1647, 1656, 1794, 2926, 3174], "bonded_neighbours_Å": {"N79": "H161 1.33, Si43 1.75, Si67 1.75, Si85 2.14", "Si85": "F157 1.66, F158 1.67, H160 1.71, H161 1.80, N94 1.77, N99 1.88, N79 2.14", "H160": "Si85 1.71", "H161": "N79 1.33, Si85 1.80"}, "bader_charges_e": {"N79": -2.18, "Si85": 3.26, "H160": -0.52, "H161": 0.33, "sum over the atoms from the gas": -0.19}, "gap_eV": {"r²SCAN+rVV10": 4.02, "HSE06-D3(BJ)": 4.54}, "dipole_e_Å": 0.36}, {"state": "the path's end", "is": "a minimum", "energy_eV": 0.0, "lengths_Å": {"Si85–H160": 1.46, "N79–H161": 1.01, "H160–H161": 2.1, "Si85–N79": 3.46}, "stiff_vibrations_per_cm": [1563, 2325, 3469, 3550, 3575], "bonded_neighbours_Å": {"N79": "H161 1.01, Si43 1.69, Si67 1.70", "Si85": "H160 1.46, F158 1.60, F157 1.62, N94 1.70", "H160": "Si85 1.46", "H161": "N79 1.01"}, "bader_charges_e": {"N79": -2.03, "Si85": 3.19, "H160": -0.7, "H161": 0.4, "sum over the atoms from the gas": -0.3}, "gap_eV": {"r²SCAN+rVV10": 3.97, "HSE06-D3(BJ)": 4.49}, "dipole_e_Å": 0.43, "other_bonds_since_the_reactants": "Si85–N99 parted"}]}, "structures": {"about": "Positions in Å of the reacting groups and the atoms that hold them, with the vacuum along +z. The minima and saddles are r²SCAN+rVV10's. The slab is periodic in its plane, so two bonded atoms may be printed a cell apart.", "the path's start": "Si43 1.52 2.19 10.14; Si67 2.65 -0.17 11.59; N79 1.91 1.39 11.63; Si85 1.63 2.13 13.27; N94 2.23 3.76 13.18; N99 -0.21 2.43 12.93; F157 2.85 1.20 13.94; F158 1.00 2.03 14.84; H160 2.05 0.04 16.09; H161 2.16 -0.55 16.53", "the saddle": "Si43 1.50 2.18 10.15; Si67 2.71 -0.21 11.56; N79 1.83 1.30 11.62; Si85 1.42 2.16 13.54; N94 2.15 3.73 13.22; N99 -0.32 2.63 13.00; F157 2.69 1.28 14.16; F158 0.85 2.36 15.10; H160 0.63 0.65 13.42; H161 0.95 0.78 12.47", "the path's end": "Si43 1.50 2.21 10.09; Si67 2.69 -0.22 11.55; N79 2.00 1.33 11.44; Si85 1.96 2.66 14.63; N94 2.26 3.90 13.52; N99 -0.19 2.36 12.97; F157 3.19 2.67 15.68; F158 0.72 2.85 15.61; H160 1.96 1.26 14.19; H161 2.16 1.95 12.22"}, "notes_on_the_results": {"doubts": ["By the path's end, Si85–N99 parted too. The equation doesn't show that, and the energies include it."]}, "run_times": ["r²SCAN+rVV10 relaxation, with the learned potential PET-MAD choosing the steps, 15 runs (157 to 161 atoms): 32 to 166 s each on 16 vCPUs (AMD EPYC, AMD EPYC 9755, Intel Xeon, Intel Xeon 6975P-C, Intel Xeon Platinum 8488C).", "r²SCAN+rVV10 single point, with a search for lower electronic states, 18 runs (157 to 161 atoms): 46 to 260 s each on 16 vCPUs (AMD EPYC, Intel Xeon, Intel Xeon 6975P-C).", "search for the lowest product with the learned potential PET-MAD and D3(BJ), 4 runs (159 to 161 atoms): 512 to 705 s each on 16 vCPUs (AMD EPYC, Intel Xeon).", "r²SCAN+rVV10 relaxation of a molecule in the DFT code, with the learned potential PET-MAD choosing the steps, 2 runs (2 atoms): 11 to 14 s each on 8 vCPUs (AMD EPYC).", "r²SCAN+rVV10 single point of a molecule in the DFT code, with a search for lower electronic states, 2 runs (2 atoms): 17 to 18 s each on 8 vCPUs (AMD EPYC).", "relaxations with the learned potential PET-MAD and D3(BJ) (159 atoms): 1,196 s on 8 vCPUs (AMD EPYC).", "search for the step's paths with the learned potential PET-MAD and D3(BJ) (161 atoms): 1,616 s on 16 vCPUs (Intel Xeon).", "starts for a second search with the learned potential PET-MAD and D3(BJ) (161 atoms): 622 s on 8 vCPUs (AMD EPYC).", "searches for saddles and their ends with a learned potential, and not DFT (161 atoms): 54 s on one shared H100.", "single points on a second search's paths with the learned potential PET-MAD and D3(BJ) (161 atoms): 46 s on 4 vCPUs (Intel Xeon).", "r²SCAN+rVV10 search for saddles and their ends in the DFT code, with the learned potential PET-MAD choosing the steps (161 atoms): 985 s on 16 vCPUs (Intel Xeon 6975P-C).", "first guesses at the step's saddles with the learned potential PET-MAD and D3(BJ) (161 atoms): 574 s on 16 vCPUs (AMD EPYC).", "relaxations with a learned potential, and not DFT (161 atoms): 60 s on one shared H100.", "checks of the proposed structures with the learned potential PET-MAD and D3(BJ) (161 atoms): 44 s on 8 vCPUs (AMD EPYC).", "rev-vdW-DF2 single point, with a search for lower electronic states, 2 runs (159 to 161 atoms): 60 to 81 s each on 16 vCPUs (AMD EPYC 9755, Intel Xeon).", "RPBE single point, with a search for lower electronic states, 2 runs (159 to 161 atoms): 45 to 100 s each on 16 vCPUs (Intel Xeon).", "HSE06-D3(BJ) single point, with a search for lower electronic states (161 atoms): 16 s on one H100.", "ωB97M-V single point, with a search for lower electronic states (161 atoms): 25 s on one H100.", "rev-vdW-DF2 single point of a molecule in the DFT code, with a search for lower electronic states (2 atoms): 11 s on 8 vCPUs (AMD EPYC).", "RPBE single point of a molecule in the DFT code, with a search for lower electronic states (2 atoms): 5 s on 8 vCPUs (AMD EPYC).", "HSE06-D3(BJ) single point of a molecule in the DFT code, with a search for lower electronic states (2 atoms): 10 s on 8 vCPUs (AMD EPYC).", "ωB97M-V single point of a molecule in the DFT code, with a search for lower electronic states (2 atoms): 30 s on 8 vCPUs (AMD EPYC).", "HSE06-D3(BJ) single point, with a search for lower electronic states (159 atoms): 517 s on 16 vCPUs (Intel Xeon).", "ωB97M-V single point, with a search for lower electronic states (159 atoms): 485 s on 16 vCPUs (AMD EPYC).", "rev-vdW-DF2 single points on 3 structures in the DFT code, with a search for lower electronic states (161 atoms): 170 s on 16 vCPUs (AMD EPYC).", "RPBE single points on 3 structures in the DFT code, with a search for lower electronic states (161 atoms): 123 s on 16 vCPUs (Intel Xeon).", "HSE06-D3(BJ) single points on 3 structures in the DFT code, with a search for lower electronic states (161 atoms): 74 s on one H100.", "ωB97M-V single points on 3 structures in the DFT code, with a search for lower electronic states (161 atoms): 76 s on one H100.", "r²SCAN+rVV10 force constants by finite differences in the DFT code, 4 runs (159 to 161 atoms): 434 to 521 s each on 16 vCPUs (AMD EPYC).", "r²SCAN+rVV10 force constants by finite differences in the DFT code (2 atoms): 22 s on 8 vCPUs (AMD EPYC).", "single points of a molecule or a capped cluster in HSE06-D3(BJ), ωB97M-V, r²SCAN+rVV10, in a triple-zeta basis, in the DFT code, 6 runs (2 to 24 atoms): 4 to 30 s each on 8 vCPUs (AMD EPYC, AMD EPYC 9755).", "CCSD(T) of a molecule or a capped cluster in a triple-zeta basis, with MP2 in a quadruple-zeta one, in the DFT code, 5 runs (22 to 24 atoms): 52 to 182 s each on 32 vCPUs (AMD EPYC, Intel Xeon).", "CCSD(T) of a molecule or a capped cluster in a triple-zeta basis, with MP2 in a quadruple-zeta one, in the DFT code (2 atoms): 4 s on 8 vCPUs (AMD EPYC)."]}